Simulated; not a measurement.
{"formula": "C8H7KS2", "space_group": "P2_1/c", "property": "orbital make-up of the electronic states", "method": {"name": "r²SCAN+rVV10, with Löwdin's projections of the states", "program": "our DFT code", "known_error": "In our tests on 61 crystals, our DFT code and VASP agreed within 0.05 eV on a centre and 1 point on a share nine times in ten, but another choice of orbitals often changes a share by 10 to 60% of itself, and typically moves a centre by 0.1 eV, or by 0.3 for an early metal's d and 0.7 for a metal's p."}, "notes": ["Our DFT code projects the states on free atoms' orbitals, made orthogonal by Löwdin's method, and our own script averages over energy, so counts and shares are approximate.", "A shell's centre is the mean energy of the middle 80% of its filled states, over all its element's atoms, and its marks are the means around their 10% and 90% points. Its count includes its share of the bonds, so a formally empty shell has one too.", "Energies are from the valence-band top, and states are counted down to −12 eV, or −17 for K 3p, C 2p and S 3p. A shell may have gaps between its marks, so its centre is a mean and needn't be a level. Weight in a distant band can pull a mark far out, and the centre too.", "The shares of the highest filled and the lowest empty state are means over any states that are degenerate with them. Those within 0.3 eV can differ, since a flatter band nearby can outweigh that state.", "The rest of the states lies in shells that aren't named, such as most elements' outer s, or in no orbital, as between the atoms. Most metals' empty p shells aren't projected on, so their neighbours' counts and shares take in part of that weight.", "The remaining notes are on the crystal's structure and ground state.", "The gap in r²SCAN+rVV10 is typically 20 to 30% too narrow, by our tests."], "structure": {"cell": {"a": 11.202, "b": 6.47, "c": 12.502, "beta": 97.04}, "sites": [["K", "4e", 0.0411, 0.1868, 0.3978], ["C", "4e", 0.1712, 0.6809, 0.4263], ["C", "4e", 0.2244, 0.0747, 0.7883], ["C", "4e", 0.2476, 0.513, 0.3913], ["C", "4e", 0.2883, 0.2446, 0.7591], ["C", "4e", 0.3421, 0.0711, 0.962], ["C", "4e", 0.3789, 0.1666, 0.3314], ["C", "4e", 0.4057, 0.2411, 0.9326], ["C", "4e", 0.4455, -0.0208, 0.302], ["H", "4e", 0.1548, 0.491, 0.2308], ["H", "4e", 0.268, 0.1916, 0.1786], ["H", "4e", 0.3633, 0.0016, 0.0409], ["H", "4e", 0.4064, 0.6604, 0.8332], ["H", "4e", 0.4414, -0.039, 0.215], ["H", "4e", 0.478, 0.1957, 0.4888], ["H", "4e", 0.4602, 0.4863, 0.1635], ["S", "4e", 0.0252, 0.6937, 0.3665], ["S", "4e", 0.2276, 0.6565, 0.0251]], "relaxed_in": "r²SCAN+rVV10", "starting_structure": "a measured one from the Crystallography Open Database"}, "values": {"filled_shells": {"K 3p": {"electrons_per_atom": 6.0, "centre_eV": -12.91, "lower_mark_eV": -13.1, "upper_mark_eV": -12.6}, "C 2p": {"electrons_per_atom": 3.1, "centre_eV": null, "lower_mark_eV": null, "upper_mark_eV": -1.9}, "H 1s": {"electrons_per_atom": 0.7, "centre_eV": -5.74, "lower_mark_eV": -9.8, "upper_mark_eV": -3.4}, "S 3p": {"electrons_per_atom": 4.5, "centre_eV": -1.79, "lower_mark_eV": -5.7, "upper_mark_eV": -0.1}}, "shares_within_0.3_eV_of_the_valence_band_top_percent": {"S 3p": 93, "C 2p": 4, "the rest": 2}, "shares_within_0.3_eV_of_the_conduction_band_bottom_percent": {"C 2p": 59, "S 3p": 33, "H 1s": 1, "the rest": 7}, "shares_of_the_highest_filled_state_percent": {"S 3p": 93, "C 2p": 4, "the rest": 3}, "shares_of_the_lowest_empty_state_percent": {"C 2p": 60, "S 3p": 31, "H 1s": 1, "the rest": 8}}, "ground_state": {"method": "r²SCAN+rVV10", "program": "our DFT code", "energy_above_hull_meV_per_atom": 136, "magnetic_order": "none"}, "notes_on_the_results": {"notes": ["Part of C 2p lies far down, among the s bands, which pull its lower mark down to −12.1 eV, and can pull its centre too, which comes out at −5.72 eV, so neither is given as a value.", "The highest energy at which K 3p holds most of the states is −12.81 eV, with no empty range between that and the next filled states.", "The remaining notes are on the crystal's structure and ground state.", "Its volume ends 7% smaller than in the measured structure from which it began. The calculation leaves out thermal and zero-point expansion."]}, "run_times": {"this_property": ["Our DFT code, r²SCAN+rVV10 single point with density of states (72 atoms, 36 k-points, 225-point k-mesh for the density of states): 2.7 min on 16 vCPUs (AMD EPYC)."]}}